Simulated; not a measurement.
{"property": "adsorption energy", "adsorbate": "SiCl2", "adsorbate_name": "silicon dichloride", "adsorbate_formula": "Cl2Si", "surface": "bare monoclinic ZrO₂(-111)", "series": ["Adsorption of SiCl2 on bare oxides, changing the oxide"], "definition": "The energy of the slab with one adsorbate, less those of the relaxed clean slab and the free adsorbate, so that a negative one means binding. It has no zero-point, thermal or spin–orbit term.", "method": "Plane-wave PAW DFT, with a dipole correction and Gaussian smearing of 0.01 eV, extrapolated to none. r²SCAN+rVV10 relaxed the slabs at a cutoff of 570 eV with the Γ point. rev-vdW-DF2, RPBE-D3, HSE06-D3 and ωB97M-V are self-consistent single points on those structures, at 510 eV (570 for ωB97M-V). D3 is the dftd3 library's, with zero damping for RPBE and Becke–Johnson damping for HSE06. The free adsorbate is in a box, at Γ. The DFT code's cutoffs are the middle of a smooth edge, and its single points have its search for lower electronic states. The slab's runs have no spin, and that with the adsorbate was tested for a magnetic state.", "slab": "The slab was cut from the bulk crystal, with 3 trilayers, of which the lowest is held. Its back is bare and relaxed. Its cell has 72 O and 36 Zr, and one adsorbate on one side, which is 0.75 per nm².", "search": "The learned potential PET-MAD with D3 proposed poses from 80 starts and 24 further moves. DFT took a few steps in 8 trials, and went on to relax 7. The search was for the whole molecule, and didn't look for its reactions, whose products may lie much lower. Starts were put in contact, so a barrier may lie between the gas and a structure here.", "known_errors": "Against 25 measured energies of small molecules on bare MgO, TiO₂ and ZnO, r²SCAN+rVV10 passed our check. It missed them by 0.12 eV on average (20% of their mean), always binding too strongly, and changes between like cases by 0.08 eV (23%). The other methods' errors in the energies were 9% in rev-vdW-DF2, 17% in RPBE-D3, 24% in HSE06-D3 and 19% in ωB97M-V. None of those adsorbates had Cl or Si, so this case counts as unchecked. In 76 adsorptions of molecules on silicon and, less often, its oxide and nitride, mostly weak ones, the mean differences from our values corrected to CCSD(T) were 8% (0.05 eV) for r²SCAN+rVV10, 10% for rev-vdW-DF2, 12% for ωB97M-V, 15% for RPBE-D3 and 17% for HSE06-D3. In 70 random cases, two searches that were at least as thorough as this one differed by over 0.05 eV in five (by up to 1.2 eV, or about 50%), and in a sixth only one of them found a minimum with the molecule whole. So a lower structure is missed in a few per cent or more. In 25 cases, 1.3 to 2 times the area moved the energy by 0.02 eV on average (1%), and 0.19 at most. In 27 cases on nine crystalline faces, a slab half as thick again moved it by 0.01 eV on average (1%) and 0.08 at most, but on rutile TiO₂(110) the thickness moved it by up to 0.3 eV (12%).", "adsorption_energy_eV": {"r²SCAN+rVV10": -3.07, "rev-vdW-DF2": -2.69, "RPBE-D3": -2.44, "HSE06-D3": -3.27, "ωB97M-V": -3.15}, "agreement": "The 5 functionals agree on the sign. They span 0.83 eV, or 27% of r²SCAN+rVV10's value.", "in_r²SCAN+rVV10": {"geometry": {"about": "A bond here is a distance within 0.4 Å of the sum of two covalent radii, or 0.3 Å with H.", "binding": "Its Si is bonded to 1 O of the surface; 2 of its Cl are each bonded to 1 Zr of the surface.", "bonds_to_the_surface": {"adsorbate Si (which had bonds to 2 Cl) to surface O (which had bonds to 2 Zr)": {"ang": [1.66], "bond_index_ICOBI": [0.85]}, "adsorbate Cl (which had bonds to 1 Si) to surface Zr (which had bonds to 6 O)": {"ang": [2.67, 2.7], "bond_index_ICOBI": [0.43, 0.4]}}, "height_of_its_lowest_Cl_over_the_outermost_O_ang": 1.29, "its_most_changed_bonds_free_and_adsorbed_ang": {"Si–Cl": [[2.08, 2.415], [2.079, 2.309]]}, "angles_free_and_adsorbed_deg": {"at its bonded Si": [[101.5], [95.5]]}, "largest_move_in_the_slab_but_for_H_ang": {"O": 0.3}, "shortest_distance_to_its_periodic_images_ang": 8.96}, "parts_of_the_energy_eV": {"straining_the_slab": 1.34, "straining_the_adsorbate": 0.9, "joining_the_two_in_those_shapes": -5.31}, "rVV10's_term_within_the_whole_eV": -0.38, "bader_charges_e": {"net_on_the_adsorbate's_atoms": 0.11, "at_its_closest_bonds_before_and_after": {"adsorbate Si (which had bonds to 2 Cl)": [1.51, 1.56], "surface O (which had bonds to 2 Zr)": [-1.21, -1.54], "adsorbate Cl (which had bonds to 1 Si)": [-0.76, -0.72], "surface Zr (which had bonds to 6 O)": [2.65, 2.65]}}, "dipole_of_the_free_adsorbate_debye": 0.78, "shift_of_the_vacuum_level_on_adsorption_eV": 0.5, "vibrations": {"about": "Harmonic and unscaled. The slab is fixed but for atoms bonded to the adsorbate (unless 6.5 or more times as heavy as their partner), so some modes are partly the slab's. The zero-point change is with all of it fixed. The adsorbed list has only modes with over 12% of their kinetic energy on the adsorbate, so it may lack the Si–O stretching against the surface, in which mostly the slab's lighter atom moves. Modes against the surface are rough, and those under 100 cm⁻¹ aren't listed.", "free_per_cm": [509, 504, 197], "adsorbed_per_cm": [855, 472, 330, 325, 303, 253, 236, 227, 184, 171, 165, 145, 105], "change_of_zero_point_energy_on_adsorption_eV": 0.05}, "other_relaxed_structures": [{"binding": "Its Si is bonded to 1 O of the surface; 2 of its Cl are each bonded to 1 Zr of the surface.", "closest_bonds": ["adsorbate Si (which had bonds to 2 Cl) to surface O (which had bonds to 2 Zr), 1.67 Å", "adsorbate Cl (which had bonds to 1 Si) to surface Zr (which had bonds to 6 O), 2.68 Å"], "energy_from_the_same_zero_eV": -2.98}, {"binding": "Its Si is bonded to 1 O of the surface; 1 of its Cl is bonded to 1 Zr of the surface; 1 of its Cl is bonded to 2 Zr of the surface.", "closest_bonds": ["adsorbate Si (which had bonds to 2 Cl) to surface O (which had bonds to 2 Zr), 1.66 Å", "adsorbate Cl (which had bonds to 1 Si) to surface Zr (which had bonds to 6 O), 2.69 Å"], "energy_from_the_same_zero_eV": -2.93}, {"binding": "Its Si is bonded to 1 O and 1 Zr of the surface; 1 of its Cl is bonded to 1 Zr of the surface.", "closest_bonds": ["adsorbate Si (which had bonds to 2 Cl) to surface O (which had bonds to 2 Zr), 1.69 Å", "adsorbate Si (which had bonds to 2 Cl) to surface Zr (which had bonds to 6 O), 2.81 Å"], "energy_from_the_same_zero_eV": -2.92}, {"binding": "Its Si is bonded to 2 O of the surface; 1 of its Cl is bonded to 1 Zr of the surface. Within the slab 1 Zr–O bond opened.", "closest_bonds": ["adsorbate Si (which had bonds to 2 Cl) to surface O (which had bonds to 3 Zr), 1.60 Å", "adsorbate Si (which had bonds to 2 Cl) to surface O (which had bonds to 2 Zr), 1.63 Å"], "energy_from_the_same_zero_eV": -1.63}, {"binding": "It is split into ClSi (bonded to the surface's O) and Cl (bonded to the surface's Zr). Within the adsorbate 1 Si–Cl bond opened. Within the slab 3 Zr–O bonds opened.", "energy_from_the_same_zero_eV": -2.5}], "structure": {"about": "In Å, from the slab's nearest atom, with z along the outward normal.", "cell_ang": [[11.97, 0.0, 0.0], [-4.981, 11.115, 0.0], [0.0, 0.0, 30.0]], "adsorbate": ["Si 0.25 0.36 1.60", "Cl -1.94 1.09 1.74", "Cl 1.21 2.55 1.24"], "nearest_atoms_of_the_slab": ["O 0.00 0.00 0.00", "Zr 1.50 3.01 -1.38", "Zr -1.82 0.88 -0.95", "O -2.90 2.77 -0.57", "O 3.52 2.60 -0.73", "O -0.52 2.43 -1.27", "O -2.93 -1.10 -0.61", "O 0.35 4.81 -1.16", "Zr 0.99 -0.97 -1.62", "O 2.78 -1.00 -0.52", "O 1.92 1.01 -2.00"]}}, "orbital_levels_from_the_vacuum_eV": {"about": "A thin slab's edges differ from a thick crystal's, and may be those of either face. An empty level within 1.2 eV of the vacuum is left out.", "r²SCAN+rVV10": {"clean_slab_over_the_whole_zone": {"highest_filled": -6.85, "lowest_empty": -2.74}, "free_adsorbate": {"highest_filled": -6.88, "lowest_empty": -3.58}, "with_the_adsorbate_on_the_mesh": {"highest_filled": -6.26, "lowest_empty": -3.21, "shares_of_those_on_the_adsorbate": [0.85, 0.0]}}, "HSE06": {"clean_slab_over_the_whole_zone": {"highest_filled": -7.54, "lowest_empty": -2.34}, "free_adsorbate": {"highest_filled": -7.41, "lowest_empty": -3.29}, "with_the_adsorbate_on_the_mesh": {"highest_filled": -6.72, "lowest_empty": -2.8, "shares_of_those_on_the_adsorbate": [0.86, 0.0]}}}, "runs_below": "They are those on the slab with its adsorbate, and any that ran out of memory. The references' had like inputs, and are left out with their warnings. The first steps were stopped after six on purpose, which the DFT code can call a failure.", "run_times": ["search for poses with the learned potential PET-MAD-S 1.6.0 and D3 (111 atoms): 769 s on 16 vCPUs (Intel Xeon).", "r²SCAN+rVV10 first steps from several poses in the DFT code, 2 runs (111 atoms): 301 to 747 s each on 8 vCPUs (AMD EPYC, Intel Xeon).", "r²SCAN+rVV10 relaxation, 4 runs (111 atoms): 123 to 260 s each on 8 vCPUs (AMD EPYC).", "r²SCAN+rVV10 forces at displaced structures, for vibrations, in the DFT code (111 atoms): 3,286 s on 8 vCPUs (Intel Xeon).", "r²SCAN+rVV10 single point, 6 runs (111 atoms): 316 to 2,074 s each on 8 vCPUs (AMD EPYC, Intel Xeon).", "rev-vdW-DF2 and RPBE single points (111 atoms): 39 s on 8 vCPUs (AMD EPYC).", "HSE06 single point (111 atoms): 526 s on 8 vCPUs (Intel Xeon).", "ωB97M-V single point (111 atoms): 2,563 s on 8 vCPUs (Intel Xeon)."]}